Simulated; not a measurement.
{"formula": "Zr2CuIn3", "space_group": "Cm", "property": "electric field gradients and quadrupole couplings", "method": {"name": "r²SCAN", "program": "dft", "known_error": "In our tests on 74 crystals, 83 quadrupole couplings of various elements lay typically 10% from the measured ones, and within 25% four times in five, though small ones can be far off."}, "notes": ["The gradients are for atoms at rest. Vzz is the tensor's principal value of largest size. A coupling is the size of eQVzz/h, for the isotope's tabulated quadrupole moment Q (Stone, IAEA, INDC(NDS)-0833, 2021). A site's number counts its element's sites in the structure's order.", "Spin–orbit coupling is left out, which can move the gradients at and beside In. In our tests it moved some heavy elements' by next to nothing, and Bi's in Bi₂Se₃ by over half."], "caution": "Some of these results are doubtful; see the notes after them.", "structure": {"cell": {"a": 10.362, "b": 4.637, "c": 6.592, "beta": 129.05}, "sites": [["Zr", "2a", 0, 0, 0], ["Zr", "2a", 0.014, 0, 0.5046], ["Cu", "2a", 0.3284, 0, 0.5169], ["In", "2a", 0.3429, 0, 0.1001], ["In", "2a", 0.6455, 0, 0.893], ["In", "2a", 0.692, 0, 0.4338]], "relaxed_in": "r²SCAN", "starting_structure": "a guess, made by putting other elements into another crystal's structure, and relaxing or resizing it with learned potentials"}, "values": {"sites": {"Zr1": {"Vzz_1e21_V_per_m2": -11.5, "asymmetry": 0.18, "isotope": "91Zr", "quadrupole_coupling_size_MHz": 48.7, "highest_NQR_line_MHz": 14.5}, "Zr2": {"Vzz_1e21_V_per_m2": -11.7, "asymmetry": 0.22, "isotope": "91Zr", "quadrupole_coupling_size_MHz": 49.7, "highest_NQR_line_MHz": 14.8}, "Cu": {"Vzz_1e21_V_per_m2": -0.89, "asymmetry": 0.55, "Vzz_axis": "at 72° to its shortest bond (to In)", "isotope": "63Cu", "quadrupole_coupling_size_MHz": 4.72, "highest_NQR_line_MHz": 2.48}, "In1": {"Vzz_1e21_V_per_m2": 1.07, "asymmetry": 0.91, "isotope": "115In", "quadrupole_coupling_size_MHz": 19.9, "highest_NQR_line_MHz": 3.09}, "In2": {"Vzz_1e21_V_per_m2": 5.36, "asymmetry": 0.29, "isotope": "115In", "quadrupole_coupling_size_MHz": 100, "highest_NQR_line_MHz": 16.6}, "In3": {"Vzz_1e21_V_per_m2": -10.4, "asymmetry": 0.92, "isotope": "115In", "quadrupole_coupling_size_MHz": 194, "highest_NQR_line_MHz": 30.0}}}, "ground_state": {"method": "r²SCAN", "program": "dft", "energy_above_hull_meV_per_atom": 81, "magnetic_order": "none"}, "notes_on_the_results": {"notes": ["By Löwdin's projections, Cu's d orbitals hold 9.72 electrons, and dxy + dx²−y² − (dxz + dyz)/2 − dz² is −0.03, with z along the axis of Vzz. These counts move charge from anions to cations, so they compare only between sites with like neighbours, and to about 0.03 electron. A positive imbalance makes Vzz more positive, but uneven p orbitals, which aren't counted, often outweigh it.", "At Zr1, Zr2, In1, In2 and In3, a coarser mesh of k-points may change the gradient by up to a quarter, or by 0.04 × 10²¹ V/m² where it is small.", "Where the asymmetry is near 1, Vzz's sign and axis say little.", "The remaining notes are on the crystal's structure and ground state.", "The crystal's relaxation moved far from the starting structure."]}, "run_times": {"this_property": ["r²SCAN single point with electric field gradients, 2 runs (6 atoms): 37 s (1,512 k-points) and 53 s (3,200 k-points) on 16 vCPUs (Intel Xeon).", "r²SCAN single point (6 atoms, 720 k-points): 31 s on 4 vCPUs (AMD EPYC).", "Together these used 26 vCPU-minutes."]}}